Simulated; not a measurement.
{"formula": "Li2CrVO4", "space_group": "P2/m", "property": "refractive index and optical absorption", "method": {"name": "r²SCAN+U by independent particles, moved to HSE06's gap, without excitons, local fields, phonons or spin–orbit coupling", "program": "dft", "known_error": "We have no test on magnets, and in our tests on 54 other crystals with direct gaps over 1.2 eV, it missed the refractive index measured below the gap by 3% on average."}, "notes": ["The onsets share the error of HSE06's gap. In our tests on 44 magnetic insulators of 3d metals, HSE06 missed the measured gap, mostly an edge of absorption, by 0.7 eV on average, and was usually too wide.", "Coordinates of k are in the reciprocal axes of the conventional cell.", "The remaining notes are on the crystal's structure and ground state.", "In our tests on oxides, the gap in r²SCAN with a U missed measured ones by 0.5 eV on average, and was about as often too wide as too narrow.", "r²SCAN+U can choose the wrong magnetic order, or give one to a crystal that really has none."], "caution": "Some of these results are doubtful; see the notes after them.", "values": {"refractive_index_at_long_wavelengths": 2.07, "electronic_permittivity": 4.29, "refractive_index_at_589_nm": 2.15, "refractive_index_at_589_nm_by_polarisation": {"nearly perpendicular to the ab plane": 1.95, "at 6° from a": 2.13, "along b": 2.35}, "birefringence_at_long_wavelengths": 0.281, "birefringence_at_589_nm": 0.394, "abbe_number": null, "onset_of_direct_absorption_at_1_per_μm_eV": 3.05, "onset_above_band_gap_eV": 0.54, "onset_of_direct_absorption_at_10_per_μm_eV": 3.05, "direct_absorption_at_589_nm_per_μm": 0, "efficiency_of_an_ideal_solar_cell_0.5_μm_thick_by_direct_absorption_percent": 3.0}, "structure": {"cell": {"a": 5.038, "b": 2.915, "c": 5.11, "beta": 109.55}, "sites": [["Li", "1a", 0, 0, 0], ["Li", "1e", 0.5, 0.5, 0], ["Cr", "1f", 0, 0.5, 0.5], ["V", "1g", 0.5, 0, 0.5], ["O", "2m", 0.2369, 0, 0.73], ["O", "2n", 0.2569, 0.5, 0.2717]], "relaxed_in": "r²SCAN+U (U = 1 eV on Cr and 1 eV on V)", "starting_structure": "a calculated one from the Materials Project"}, "ground_state": {"method": "r²SCAN+U", "program": "dft", "energy_above_hull_meV_per_atom": 3, "magnetic_order": "ferrimagnetic", "kind_of_order_is_decided_in_this_method": false}, "notes_on_the_results": {"notes": ["Every transition is moved up by 1.57 eV, which makes the least direct gap 3.05 eV, as in HSE06. The band gap in HSE06 is 2.50 eV, and without phonons nothing is absorbed between the two.", "The transition across r²SCAN+U's least direct gap, at a point near k = (0.26, 0.21, −0.26), is weak: its Kane energy 2|p|²/m is 0.20 eV, as a mean over polarisations. No transition at that point up to 3.0 eV higher has a mean Kane energy of 1 eV. But absorption is strong just above that gap, so the transition across the least direct gap doesn't describe the edge.", "Some polarisation reaches 1 per μm at 3.05 eV, and at 3.29 eV all of them do, a spread of 0.24 eV. The first polarisation lies along b and the last at 6° from c, 90° apart.", "Up to 10 eV, the mean ε₂, smoothed by 0.1 eV, has peaks of 2.7 at 3.2 eV, 2.2 at 5.3 eV, 6.7 at 8.3 eV and 6.8 at 9.1 eV.", "The mean index rises by 0.0933 from 656 to 486 nm, for an Abbe number of 12.3, which doesn't count, since with phonons the crystal would absorb some of that light across its indirect gap.", "Sunlight (AM1.5G) offers 6.2 mA/cm² above the band gap of 2.50 eV, of which a film 500 nm thick on a mirror, with no reflection at its front, absorbs 1.5 by direct transitions. With only the radiative loss of a perfect absorber with that gap, a film's efficiency would be 3.0%. With so indirect a gap a real film also absorbs with a phonon's help, as silicon does, and could be far more efficient. That is as uncertain as the absorption near the edge.", "The shift exceeds the gap that it corrects, so the strength of the absorption near the edge is uncertain. Where that absorption is strong, the index is uncertain too, even at long wavelengths. In a magnet one shift for all transitions is crude, and those within an ion's own shell, which colour many such crystals, are missing.", "The remaining notes are on the crystal's structure and ground state.", "The magnetic order is undecided, since the lowest states are too close to rank with confidence.", "The gap depends on the order: in r²SCAN+U and on the same k-points, another state, with opposed spins and no net moment, has a gap that is 0.12 eV wider."]}, "run_times": {"this_property": ["HSE06 single point with band energies (8 atoms, 96 k-points, bands at 4 k-points, spin-polarised): 24 s on 16 vCPUs (Intel Xeon).", "r²SCAN+U single point with independent-particle optics (8 atoms, 560 k-points, 280-point k-mesh for the optics, 58 bands, k·p interpolation between the k-points, spin-polarised): 21 s on 16 vCPUs (Intel Xeon).", "r²SCAN+U single point with independent-particle optics (8 atoms, 560 k-points, 1 k-point for the optics, 21 empty bands, spin-polarised): 26 s on 16 vCPUs (Intel Xeon).", "Together these used 19 vCPU-minutes."]}}